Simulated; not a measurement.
{"property": "core-level binding energies and their shifts (XPS)", "surface": "bare GaAs(110)", "species": "AlMe2Cl (chlorodimethylaluminium), adsorbed whole. Its Al is bonded to 1 As of the surface; its Cl is bonded to 1 Ga of the surface.", "structure_from": "r²SCAN+rVV10 in our DFT code relaxed it, after a search with a learned potential. It's the lowest structure found in which the adsorbate stays whole, and its reactions, which may lead lower, weren't searched for. In that functional it lies at -1.60 eV from the clean slab and the free adsorbate.", "series": ["Core levels after adsorption of compounds of Al on bare GaAs(110), changing the ligands", "Core levels after adsorption of AlMe2Cl on the bare (110) faces of zinc-blende semiconductors, changing the compound"], "slab": "The slab was cut from the bulk crystal, with 5 atomic layers and a bare, relaxed back. The lowest 2 are held. Here its cell has 30 Ga, 30 As, Al, 2 C, 6 H and Cl in all, on 1.35 nm², which makes 0.74 of the added species per nm².", "definition": "A binding energy is the energy that takes one electron out of that atom's core shell, with the other electrons relaxed and the nuclei held, as in the main line of an X-ray photoelectron spectrum (XPS). It counts from the clean face's vacuum level, with the substrate's own lines held where they are on the clean face, as spectra are aligned in practice. A measured spectrum counts from the sample's Fermi level, and so lies several eV lower, so it's the distances between the lines here, the substrate's included, that compare with one. A shift is this line less the other, so that a positive one is a higher binding energy. Its initial-state part is the change in the depth of the shell's Kohn–Sham level without a hole, and its final-state part is the rest, which is negative where the hole is better screened. Satellites, multiplets and vibrations are left out.", "method": "Plane-wave PAW DFT in VASP 6.6.1, in r²SCAN, HSE06 and PBEsol, all on that one structure, with a cutoff of 450 eV, real-space projectors, Gaussian smearing of 0.05 eV, a shifted 2×2 mesh, and the Coulomb kernel cut off across the vacuum. The PAW files are Ga_d, As_GW, Al_GW, C, H and Cl_GW. Each energy is the difference of two self-consistent total energies, with and without the hole (ΔSCF). The hole is spherical and has no spin, and the rest of the core is frozen. The runs have no spin. The electron leaves the slab. Our own classical correction turns the thin slab, with a hole in every cell, into a thick solid with one hole. It treats the hole as a charge in a layered dielectric (after Komsa and Pasquarello, Phys. Rev. Lett. 110, 095505, 2013), whose permittivity is the slab's own answer to a field in r²SCAN. With a hole the bands' fillings are held, with few or no empty bands, so VASP's warnings of too few bands and of their order are expected. The energy is minimised until a step gains under 3 meV, or for at most 16 steps (twice, if those still gain over 30), in PBEsol from the ground state's orbitals, and then in each other functional from the last one's. That aims at the state which grows out of the ground state, though where the hole pulls an empty level down, electrons can drift into it. HSE06 took one point of that mesh, plus r²SCAN's change from there to the whole mesh. Charges are Bader's, from critic2, and count the hole's own. They're only a rough guide to a shift, since a hole makes its atom's basin swell, and the border between two atoms of one element moves easily. So a species' gain of Bader electrons overstates what the hole draws from the slab, most of all where its atom is bonded to the surface. A bond here is a distance within about 0.4 Å of the sum of two covalent radii.", "scale": "The calculation gives only differences, so each functional is made to match one measured line of each element, which no shift depends on: Al 2p3/2 at 72.7 eV from the Fermi level in aluminium (as given by Preobrajenski et al., 2021), with HSE06 made to match r²SCAN on AlCl3 gas instead; Cl 2p3/2 at 207.39 eV in HCl gas (as given by Beach, 1985); C 1s at 290.84 eV in CH4 gas (as given by Wang and Chong, 2025); Ga 2p3/2 at 1116.4 eV from the Fermi level in gallium (as given by the X-Ray Data Booklet), with HSE06 made to match r²SCAN on GaMe3 gas instead; As 3d5/2 at 41.7 eV from the Fermi level in arsenic (as given by the X-Ray Data Booklet), with HSE06 made to match r²SCAN on AsH3 gas instead. ", "known_errors": "Our lab check was on bare and ended faces of Si, Ge, diamond and SiC, small organic molecules on Si and Ge, and bare III–V faces. r²SCAN missed 31 measured shifts between two lines of one element in one sample by 0.12 eV on average, or 25% of their mean size (HSE06 by 0.12 eV and PBEsol by 0.14 eV), and by 0.6 at most, and had the right sign in 24 of the 25 of 0.2 eV or more. It missed 6 distances between lines of unlike elements by 0.17 eV on average, or 0.06% (HSE06 by 0.16 eV and PBEsol by 0.24 eV), and by 0.3 at most. In a change of those from one species or surface to another it missed by 0.23 eV, or 25% of the changes' mean size. That met our own marks. It had no case like this one, with such a species on this sort of substrate, so these values' errors may be larger. The scale of Al, Ga and As is set in a metallic crystal, and carries over to other materials less well. On such scales r²SCAN's binding energies of gases were off from measurements by -0.1 to +0.1 eV for Sn, -1.2 to -0.3 eV for Ti, -1.1 to -0.3 eV for Cr, +0.3 to +0.4 eV for Fe and +0.2 to +0.9 eV for Co (at most 0.3%), and no other element was tested. A distance between such a line and another element's has that error too, and shifts between like compounds should be surer. On the molecules by which we chose the PAW files, r²SCAN's shifts differed on average from those of all-electron PySCF, whose whole core relaxes, by 0.15 eV for Al (6%; 6 molecules; 0.09 eV in the final-state part alone), 0.09 eV for Cl (3%; 7 molecules; 0.03 eV in the final-state part alone), 0.05 eV for C (1%; 10 molecules; 0.03 eV in the final-state part alone), 0.04 eV for Ga (2%; 4 molecules; 0.29 eV in the final-state part alone) and 0.07 eV for As (3%; 3 molecules; 0.03 eV in the final-state part alone). In tests on a few insulators and semiconductors, a line moved by 0.03 eV on average and 0.16 at most with the holes twice as far apart, at the same coverage (21 holes, in PBEsol); by 0.03 eV on average and 0.10 at most with a thicker slab (9 holes, in PBEsol); by 0.01 eV on average and 0.08 at most with a finer k-mesh (15 holes, in PBEsol); by 0.03 eV on average and 0.13 at most with a cutoff of 600 eV and exact projectors (9 holes, in r²SCAN). Between our thin slabs of one compound, the distance of the substrate's own lines from each other varies by up to about 0.4 eV (0.7 in SrTiO₃). No shift of a surface species from a free molecule was checked against measurements, and such a one also has the error of the face's vacuum level. The lines are for this coverage, and include the field of the species in the other cells. In three PBEsol tests outside metals, a quarter of the coverage moved a line by 0.14 to 0.37 eV, or 14 to 27% of the species' change to the vacuum level. A line also depends on its structure: bonds 0.02 Å shorter moved one molecule's Hf 4f by 0.22 eV.", "substrate": {"about": "Its own lines are of a hole on one atom near the clean slab's middle, which is only 4 Å under its outermost atoms, moved by their initial-state shifts to the mean of that element's atoms there.", "binding_energy_eV": {"Ga 2p3/2": {"r²SCAN": 1121.82, "HSE06": 1121.84, "PBEsol": 1121.66}, "As 3d5/2": {"r²SCAN": 45.7, "HSE06": 45.74, "PBEsol": 45.76}}, "electronic_permittivity_in_the_slab's_middle_in_r²SCAN": 11.3, "change_of_the_vacuum_level_from_the_clean_face's_in_r²SCAN_eV": 0.03}, "lines": [{"line": "Al 2p3/2", "atom": "Al1", "which_is": "Al in AlMe2Cl, bonded to 2 C and Cl, and to As of the surface", "atoms_like_it_with_itself": 1, "bond_lengths_ang": {"C": [1.95, 1.97], "Cl": [2.29], "surface As": [2.55]}, "height_over_the_clean_face's_outermost_heavy_atom_ang": 1.8, "binding_energy_eV": {"r²SCAN": 78.14, "HSE06": 78.07, "PBEsol": 78.02}, "shifts": [{"from": "free AlMe2Cl's Al bonded to 2 C and Cl", "eV": {"r²SCAN": -2.31, "HSE06": -2.36, "PBEsol": -2.35}, "initial-state_part_in_r²SCAN_eV": -0.13, "final-state_part_in_r²SCAN_eV": -2.18}], "in_r²SCAN": {"bader_charge_without_and_with_the_hole_e": [2.24, 2.04], "species'_gain_of_bader_electrons_with_the_hole": 0.59, "correction_for_the_hole's_images_already_included_eV": 2.46}}, {"line": "Cl 2p3/2", "atom": "Cl2", "which_is": "Cl in AlMe2Cl, bonded to Al, and to Ga of the surface", "atoms_like_it_with_itself": 1, "bond_lengths_ang": {"Al": [2.29], "surface Ga": [2.45]}, "height_over_the_clean_face's_outermost_heavy_atom_ang": 1.5, "binding_energy_eV": {"r²SCAN": 204.03, "HSE06": 203.98, "PBEsol": 204.0}, "shifts": [{"from": "free AlMe2Cl's Cl bonded to Al", "eV": {"r²SCAN": -1.32, "HSE06": -1.35, "PBEsol": -1.37}, "initial-state_part_in_r²SCAN_eV": 0.91, "final-state_part_in_r²SCAN_eV": -2.23}], "in_r²SCAN": {"bader_charge_without_and_with_the_hole_e": [-0.77, -0.05], "species'_gain_of_bader_electrons_with_the_hole": 0.24, "correction_for_the_hole's_images_already_included_eV": 2.38}}, {"line": "C 1s", "atom": "C3", "which_is": "C in AlMe2Cl, bonded to 3 H and Al", "atoms_like_it_with_itself": 1, "bond_lengths_ang": {"H": [1.09, 1.09, 1.09], "Al": [1.95]}, "height_over_the_clean_face's_outermost_heavy_atom_ang": 3.4, "binding_energy_eV": {"r²SCAN": 288.2, "HSE06": 288.21, "PBEsol": 288.28}, "shifts": [{"from": "free AlMe2Cl's C bonded to 3 H and Al", "eV": {"r²SCAN": -1.71, "HSE06": -1.74, "PBEsol": -1.72}, "initial-state_part_in_r²SCAN_eV": -0.26, "final-state_part_in_r²SCAN_eV": -1.45}], "in_r²SCAN": {"bader_charge_without_and_with_the_hole_e": [-0.7, -1.35], "species'_gain_of_bader_electrons_with_the_hole": 0.17, "correction_for_the_hole's_images_already_included_eV": 2.8}}, {"line": "C 1s", "atom": "C4", "which_is": "C in AlMe2Cl, bonded to 3 H and Al", "atoms_like_it_with_itself": 1, "bond_lengths_ang": {"H": [1.09, 1.09, 1.1], "Al": [1.97]}, "height_over_the_clean_face's_outermost_heavy_atom_ang": 1.8, "binding_energy_eV": {"r²SCAN": 288.17, "HSE06": 288.18, "PBEsol": 288.2}, "shifts": [{"from": "free AlMe2Cl's C bonded to 3 H and Al", "eV": {"r²SCAN": -1.74, "HSE06": -1.76, "PBEsol": -1.8}, "initial-state_part_in_r²SCAN_eV": 0.26, "final-state_part_in_r²SCAN_eV": -2.0}], "in_r²SCAN": {"bader_charge_without_and_with_the_hole_e": [-0.71, -1.4], "species'_gain_of_bader_electrons_with_the_hole": 0.19, "correction_for_the_hole's_images_already_included_eV": 2.44}}, {"line": "Ga 2p3/2", "atom": "Ga5", "which_is": "surface Ga bonded to 3 As, and to Cl of the species", "atoms_like_it_with_itself": 1, "bond_lengths_ang": {"As": [2.44, 2.44, 2.45], "species Cl": [2.45]}, "height_over_the_clean_face's_outermost_heavy_atom_ang": -0.4, "binding_energy_eV": {"r²SCAN": 1121.96, "HSE06": 1121.98, "PBEsol": 1121.78}, "shifts": [{"from": "the substrate's own line", "eV": {"r²SCAN": 0.14, "HSE06": 0.14, "PBEsol": 0.12}, "initial-state_part_in_r²SCAN_eV": -0.17, "final-state_part_in_r²SCAN_eV": 0.31}], "in_r²SCAN": {"bader_charge_without_and_with_the_hole_e": [0.8, 0.76], "correction_for_the_hole's_images_already_included_eV": 2.15}}, {"line": "As 3d5/2", "atom": "As6", "which_is": "surface As bonded to 3 Ga, and to Al of the species", "atoms_like_it_with_itself": 1, "bond_lengths_ang": {"Ga": [2.43, 2.44, 2.49], "species Al": [2.55]}, "height_over_the_clean_face's_outermost_heavy_atom_ang": -0.2, "binding_energy_eV": {"r²SCAN": 45.88, "HSE06": 45.93, "PBEsol": 45.92}, "shifts": [{"from": "the substrate's own line", "eV": {"r²SCAN": 0.18, "HSE06": 0.2, "PBEsol": 0.16}, "initial-state_part_in_r²SCAN_eV": 0.0, "final-state_part_in_r²SCAN_eV": 0.18}], "in_r²SCAN": {"bader_charge_without_and_with_the_hole_e": [-0.97, -0.93], "correction_for_the_hole's_images_already_included_eV": 2.15}}], "agreement_of_the_functionals": {"shifts_whose_sign_they_agree_on": 6, "shifts_whose_sign_they_disagree_on": 0, "their_mean_span": "0.04 eV, or 3% of the shifts' mean size"}, "clean_face's_top_atoms'_binding_energies_in_r²SCAN_eV": ["As bonded to 3 Ga, 0.0 Å deep: 45.49", "Ga bonded to 3 As, 0.7 Å deep: 1122.11"], "structure": {"about": "In Å, with z along the outward normal. The atoms with lines are numbered, and the rest of the species and the slab's nearest atoms follow.", "cell_ang": [[11.98, 0.0, 0.0], [0.0, 11.295, 0.0], [0.0, 0.0, 23.0]], "atoms": ["Al1 0.00 0.00 0.00", "Cl2 1.84 1.32 -0.36", "C3 0.48 -1.09 1.54", "C4 -1.61 1.13 -0.08", "Ga5 1.88 2.87 -2.25", "As6 -0.05 -1.55 -2.02", "H -2.06 1.09 -1.08", "H -1.38 2.17 0.19", "H -2.40 0.78 0.60", "H -0.28 -1.85 1.75", "H 0.58 -0.48 2.44", "H 1.43 -1.61 1.39", "Ga -2.08 3.02 -2.42", "Ga 2.05 -2.68 -2.51", "As 1.93 1.23 -4.07", "Ga -2.16 -2.66 -2.51", "As -0.09 4.25 -1.83", "As 3.88 4.20 -1.81", "Ga -0.06 -0.16 -4.08", "As -2.08 1.23 -4.07", "As -4.08 -1.42 -1.82"]}, "run_times": ["the ground state of a slab in VASP, in PBEsol and then r²SCAN, with its answer to a field (70 atoms): 854 s on 16 vCPUs (Intel Xeon).", "the ground state of a slab in VASP, in PBEsol and then r²SCAN and then HSE06 (70 atoms): 1,211 s on 16 vCPUs (AMD EPYC).", "a core hole of a slab in VASP, in PBEsol and then r²SCAN, 6 runs (70 atoms): 342 to 454 s each on 16 vCPUs (AMD EPYC, Intel Xeon).", "a core hole of a slab in VASP, in PBEsol and then r²SCAN and then HSE06, 6 runs (70 atoms): 680 to 968 s each on 16 vCPUs (AMD EPYC, Intel Xeon)."]}